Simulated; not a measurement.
{"formula": "Ca3SiO5", "space_group": "R3m", "property": "doping limits", "method": {"name": "r²SCAN supercells of the charged native defects, at one k-point, corrected for their size, and set against HSE06's band edges", "program": "VASP 6.6.1, with our DFT code for the band edges and the permittivity, and pydefect 0.10.1 for the correction", "known_error": "Where two crystals' limits differed by 0.75 eV or more, the one with the lower value had reached the higher measured carrier density in 26 of 26 p-type pairs, mostly against three oxides, and 36 of 47 n-type ones, and in wide gaps the limits can be too hopeful by 0.7 eV or more."}, "notes": ["The limits are from vacancies of Ca, Si and O; the vacancy of a whole SiO₄ ion; interstitial Ca, Si and O; the antisites O on Ca, O on Si, Ca on O, Si on O and Si on Ca. Of the sites of O, only three were calculated. Net charges are in brackets, with any spin. With its electrons paired, each is taken at its usual charges, or, if it has none, at growing charges of both signs, up to one that is too great for it, and beyond 4 only as far as its ions' full charges lead. Unpaired electrons are tried where one of those states has a level for them. A listed state needn't be the defect's stable one anywhere in the gap, and at a high charge may include carriers that the host traps beside it. No molecular ion was calculated as an interstitial. The supercell has 108 atoms, and its images lie 11.7 Å apart. There, at one mean-value k-point, away from Γ, VASP relaxed 147 defect structures with PBEsol, and then, with r²SCAN, each defect's best at each charge that it held. A relaxation stops, often at its first step in the second functional, once it is predicted to gain under 4 meV more in the first or 8 meV in the second, and that gain is counted. One that runs out of steps may have up to 50 meV left. The size correction (after Kumagai and Oba) uses a static permittivity of 8.9 to 10.8 by axis.", "A limit is the Fermi level at which the first of these native defects costs nothing, and says nothing of whether a dopant dissolves or is shallow.", "The remaining notes are on the crystal's structure and ground state.", "The gap in r²SCAN is typically 20 to 30% too narrow, by our tests."], "caution": "Some of these results are doubtful; see the notes after them.", "values": {"host_band_gap_eV": 4.82, "p_type_limit_above_valence_band_eV": 0.73, "n_type_limit_below_conduction_band_eV": 0.33, "growth_for_these_limits": "the best for each doping", "are_only_lower_bounds": true}, "structure": {"cell": {"a": 7.118, "c": 25.142}, "sites": [["Ca", "9b", 0.1505, 0.8495, 0], ["Ca", "9b", 0.1663, 0.8337, 0.7769], ["Ca", "9b", 0.1828, 0.8172, 0.5547], ["Si", "3a", 0, 0, 0.2239], ["Si", "3a", 0, 0, 0.4379], ["Si", "3a", 0, 0, 0.6587], ["O", "3a", 0, 0, 0.059], ["O", "3a", 0, 0, 0.1595], ["O", "3a", 0, 0, 0.3721], ["O", "3a", 0, 0, 0.5928], ["O", "3a", 0, 0, 0.8294], ["O", "3a", 0, 0, 0.945], ["O", "9b", 0.1239, 0.8761, 0.6815], ["O", "9b", 0.125, 0.875, 0.4599], ["O", "9b", 0.208, 0.792, 0.9109]], "relaxed_in": "r²SCAN", "starting_structure": "a calculated one from the Materials Project"}, "ground_state": {"method": "r²SCAN", "program": "our DFT code", "energy_above_hull_meV_per_atom": 52, "magnetic_order": "none"}, "notes_on_the_results": {"notes": ["The perfect crystal gains by a distortion that a defect or a carrier set off in another calculation, so it is probably unstable at 0 K, and these numbers are for the undistorted form.", "Aligned by the mean electrostatic potential, HSE06's valence-band top lies 0.74 eV below r²SCAN's, and its conduction-band bottom 0.28 eV above r²SCAN's, whose gap is 3.80 eV with the supercell's settings. The chemical potentials are bounded by the crystal's competing phases, calculated in our DFT code with r²SCAN at 0 K, and by O₂ at 1000 K and 1 bar, with free energies from CODATA and the NIST-JANAF tables. Any lower form of its own formula is ignored. These energies put the crystal 52 meV per atom above its competing phases of other formulas, so it is taken as level with them, which narrows the chemical potentials' range or fixes them. No growth is in equilibrium with so unstable a crystal. Its own atoms' chemical potentials are on average 0.05 eV higher than those that are used, and one element's may be many times that, which could shift a limit either way.", "p-type limit: 0.73 eV, counted from the valence-band top into the gap. With the Fermi level there, the O vacancy (2+) costs nothing. This is with chemical potentials, counted from the elements at 0 K, of −5.34 eV for Ca, −8.21 eV for Si and −1.10 eV for O, in equilibrium with O₂ gas at 1000 K and 1 bar, solid CaO from the Materials Project and solid Ca₂SiO₄ from the Materials Project.", "In that growth, with the Fermi level at the valence-band top, the formation energies, in the order in which the donors would pin it, are −1.45 eV for the O vacancy (2+), −0.25 eV for Si on Ca (2+), 0.47 eV for the SiO₄ vacancy (4+), 1.01 eV for Ca on O (4+), 1.07 eV for interstitial Ca (2+), 1.80 eV for the SiO₄ vacancy (3+, spin 1/2), 4.54 eV for interstitial Si (4+), 3.54 eV for Ca on O (3+, spin 1/2), 6.52 eV for Si on O (4+), 1.75 eV for the O vacancy (+, spin 1/2), 3.55 eV for O on Si (2+), 6.56 eV for interstitial Si (3+, spin 1/2), 7.27 eV for Si on O (3+, spin 1/2), 5.96 eV for Ca on O (2+), 4.55 eV for O on Si (+, spin 1/2), 10.35 eV for Si on O (2+) and 9.88 eV for Ca on O (+, spin 1/2). For a lower form of Si on O (4+) and Si on O (6+) there is only a rough estimate from PBEsol, by which each would pin the Fermi level later. Around the O vacancy (2+), its 6 nearest Ca (at first 2.31 to 2.34 Å away) move about 0.2 Å outwards, and its 3 nearest O (at first 2.70 Å away) move about 0.2 Å inwards.", "n-type limit: 0.33 eV, counted from the conduction-band bottom into the gap. With the Fermi level there, the Ca vacancy (2−) costs nothing. This is with chemical potentials, counted from the elements at 0 K, of −1.24 eV for Ca, −0.03 eV for Si and −5.19 eV for O, in equilibrium with solid CaO from the Materials Project, solid Ca₂SiO₄ from the Materials Project and solid CaSi₂ from the Materials Project.", "In that growth, with the Fermi level at the conduction-band bottom, the formation energies, in the order in which the acceptors would pin it, are −0.66 eV for the Ca vacancy (2−), 0.12 eV for interstitial O (2−), 0.35 eV for O on Ca (4−), 5.47 eV for O on Si (6−), 2.97 eV for O on Ca (3−, spin 1/2), 2.03 eV for Si on O (2−), 4.73 eV for the Si vacancy (4−), 6.75 eV for O on Si (5−, spin 1/2), 6.27 eV for the Si vacancy (3−, spin 1/2), 8.57 eV for O on Si (4−), 4.73 eV for O on Ca (2−), 2.58 eV for Si on O (−, spin 1/2), 2.69 eV for the Ca vacancy (−, spin 1/2), 3.10 eV for interstitial O (−, spin 1/2), 10.21 eV for O on Si (3−, spin 1/2), 6.83 eV for Ca on O (2−), 6.22 eV for Ca on O (−, spin 1/2), 12.72 eV for O on Si (2−), 7.97 eV for O on Ca (−, spin 1/2) and 15.51 eV for O on Si (−, spin 1/2). Where a defect costs more at a greater charge, by these energies it never takes that charge with the Fermi level in the gap. For a lower form of O on Si (4−), a lower form of O on Si (6−) and Ca on O (4−) there is only a rough estimate from PBEsol, by which each would pin the Fermi level later. Around the Ca vacancy (2−), its 6 nearest O (at first 2.39 to 2.46 Å away) move by 0.1 to 0.7 Å outwards.", "HSE06 often falls short in a gap this wide. DD-RSH-CAM, a hybrid whose exact exchange follows the crystal's screening in r²SCAN, puts the band edges 6.7 eV apart, by our DFT code and without spin–orbit coupling. In oxides that is often 0.5 eV or more too wide. With its edges in place of HSE06's, the same defects would give a p-type limit of 2.06 eV and an n-type limit of 0.84 eV. In our tests on four oxides and nitrides, published n-type limits lay within about 0.2 eV of DD-RSH-CAM's, and three p-type ones between the two hybrids'.", "O on Ca (2+), O on Ca (+), O on Si (4+) and O on Si (3+) are left out, since each doesn't hold that charge here, and takes electrons from the valence band or from distant atoms. Si on O (4−) and Si on O (3−) are left out, since each doesn't hold that charge here, and gives electrons to the conduction band or to distant atoms. Whether a defect holds a charge was tested only in PBEsol or r²SCAN, so a state that is left out might be held with the Fermi level between r²SCAN's band edge and HSE06's. The p-type limit lies beyond r²SCAN's own band edge, so such a state could pin the Fermi level sooner. One of the runs for O on Si (2+) gave no usable energy, so a cheaper form may have been missed.", "A self-trapped hole in the perfect crystal, which isn't counted here, costs nothing with the Fermi level 1.07 eV above the valence-band top, so by this method it pins the Fermi level there first.", "The remaining notes are on the crystal's structure and ground state.", "Another structure of this formula, one from the Materials Project in space group P-1, lies 36 meV per atom below the crystal."]}, "run_times": {"this_property": ["Our DFT code, r²SCAN single point (27 atoms, 25 k-points): 12 s on 4 vCPUs (AMD EPYC).", "Our DFT code, HSE06 single point (27 atoms, 16 k-points): 40 s on 16 vCPUs (AMD EPYC).", "Our DFT code, r²SCAN single point with band energies (27 atoms, 4×4×4 k-mesh, bands at 4 k-points): 22 s on 4 vCPUs (AMD EPYC).", "Our DFT code, r²SCAN DFPT Γ-point phonons, permittivity and Born charges with their ground state (27 atoms, 25 k-points, further k-points of its own for the field's response): 68 s on 16 vCPUs (AMD EPYC).", "pydefect, finite-size charge corrections, 183 runs: 2 to 4 s each on 4 vCPUs, summing to 7.7 min.", "Our DFT code, r²SCAN DFPT permittivity and Born charges with their ground state (27 atoms, 25 k-points, further k-points of its own for the field's response): 17 s on 16 vCPUs (AMD EPYC).", "Our DFT code, RPA@r²SCAN dielectric matrix at one q-point with its ground state (27 atoms, 4 k-points, 1,534 empty bands, 150 eV screening cutoff): 45 s on 16 vCPUs (AMD EPYC).", "Our DFT code, DD-RSH-CAM single point (27 atoms, 16 k-points): 46 s on 16 vCPUs (AMD EPYC).", "Its runs, timed or not, include those on the perfect crystal, and any on an element, but not those behind its hull of competing phases."]}}